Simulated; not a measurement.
{"formula": "La3CuSiS7", "space_group": "P6_3", "property": "band gap", "method": {"name": "HSE06, without phonons or spin–orbit coupling, but for the values that name the coupling", "program": "dft", "known_error": "In our tests on 80 compounds of Cu or Ag, HSE06 missed the measured gap by 0.35 eV on average, and was usually too narrow."}, "notes": ["HSE06's band edges were sought on its k-mesh, at points where the ground state's bands lie at or near their edges, and where its own levels pointed to a narrower gap. So a place that symmetry doesn't fix is usually taken from those bands, and is only rough.", "Coordinates of k are in the reciprocal axes of the conventional cell."], "structure": {"cell": {"a": 10.358, "c": 5.851}, "sites": [["La", "6c", 0.1233, 0.3568, 0], ["Cu", "2a", 0, 0, 0.0223], ["Si", "2b", "1/3", "2/3", 0.4138], ["S", "2b", "1/3", "2/3", 0.7732], ["S", "6c", 0.0843, 0.2466, 0.5135], ["S", "6c", 0.1161, 0.5899, 0.2752]], "relaxed_in": "r²SCAN", "starting_structure": "a calculated one from the Materials Project"}, "values": {"band_gap_eV": 2.67, "gap_type": "indirect", "valence_top_at": "near k = (0, 0, 0.19)", "conduction_bottom_at": "K", "least_direct_gap_eV": 2.82, "least_direct_gap_at": "near k = (0.37, 0.21, 0)", "band_gap_with_spin_orbit_eV": 2.65}, "ground_state": {"method": "r²SCAN", "program": "dft", "energy_above_hull_meV_per_atom": 0, "band_gap_eV": 2.03, "magnetic_order": "none"}, "notes_on_the_results": {"notes": ["The gap with spin–orbit coupling is HSE06's, less the 0.02 eV that the coupling takes from the gap in r²SCAN on this structure."]}, "run_times": {"this_property": ["HSE06 single point with band energies (24 atoms, 36 k-points, bands at 2 k-points): 63 s on 32 vCPUs (Intel Xeon).", "r²SCAN+SOC single point with band energies (24 atoms, 36 k-points, with a search for the band edges over many further k-points): 1.9 min on 16 vCPUs (AMD EPYC).", "Together these used 64 vCPU-minutes.", "Of these, the runs added for a study of the band edges with spin–orbit coupling (methods run: r²SCAN+SOC) used 30 vCPU-minutes.", "A calculation may also rest on runs that weren't added for it."]}}